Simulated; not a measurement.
{"series": "Loss of NMe2 from M(NMe2)2(OiPr) as a radical, in the gas", "what_changes": "the central atom, M", "about": "These values are gathered from the members' own records, and the series may have further members that aren't given here. A pair of members is compared in the methods that have both. The methods disagree on it if two put it in opposite orders, each by more than any stated margin, and it's otherwise too close to tell if one is within that margin. Signs are counted likewise. A percentage is null where the mean size is within the margin. Agreement between methods doesn't show that they're right.", "quantities": [{"quantity": "the reaction's enthalpy at 298 K, in kJ/mol", "methods_and_checks": ["Single points, in Gaussian bases, on PBE0-D3(BJ) structures, with shared vibrational and spin–orbit terms. CCSD(T) is in a triple-zeta basis, with MP2's correction to quadruple zeta. A member may never have been made. The check that follows covers only the members that are marked as within it. On 36 measured main-group bond enthalpies (nearly all to H, halogens or alkyls, and none of them to Ga or In), ωB97M-V is off by a mean of 10 kJ/mol (3.1%), and passes the marks that were set beforehand."], "members": [{"member": "B(NMe2)2(OiPr)", "ωB97M-V": 460.2, "PBE0-D3(BJ)": 432.3, "r²SCAN-D4": 413.8, "ωB97M(2)": 457.2, "CCSD(T)": 453.7}, {"member": "Al(NMe2)2(OiPr)", "ωB97M-V": 390.7, "PBE0-D3(BJ)": 358.9, "r²SCAN-D4": 348.0, "ωB97M(2)": 383.0, "CCSD(T)": 384.5}, {"member": "Ga(NMe2)2(OiPr)", "ωB97M-V": 300.5, "PBE0-D3(BJ)": 284.8, "r²SCAN-D4": 268.5, "ωB97M(2)": 307.7, "CCSD(T)": 312.5}, {"member": "In(NMe2)2(OiPr)", "ωB97M-V": 227.7, "PBE0-D3(BJ)": 202.5, "r²SCAN-D4": 178.8, "ωB97M(2)": 233.9, "CCSD(T)": 231.8}], "agreement": {"margin": 4.0, "all methods": {"on_each_member's_sign": {"agree": 4, "disagree": 0}, "on_each_pair's_order": {"agree": 6, "disagree": 0}}, "PBE0-D3(BJ) against ωB97M-V": {"on_each_member's_sign": {"agree": 4, "disagree": 0}, "on_each_pair's_order": {"agree": 6, "disagree": 0}, "mean_difference": -25.1, "mean_absolute_difference_as_percent_of_the_mean_size": 7.3, "mean_absolute_difference_in_changes_between_members_as_percent_of_their_mean_size": 6.5}, "r²SCAN-D4 against ωB97M-V": {"on_each_member's_sign": {"agree": 4, "disagree": 0}, "on_each_pair's_order": {"agree": 6, "disagree": 0}, "mean_difference": -42.5, "mean_absolute_difference_as_percent_of_the_mean_size": 12.3, "mean_absolute_difference_in_changes_between_members_as_percent_of_their_mean_size": 6.9}, "ωB97M(2) against ωB97M-V": {"on_each_member's_sign": {"agree": 4, "disagree": 0}, "on_each_pair's_order": {"agree": 6, "disagree": 0}, "mean_difference": 0.675, "mean_absolute_difference_as_percent_of_the_mean_size": 1.7, "mean_absolute_difference_in_changes_between_members_as_percent_of_their_mean_size": 6.8}, "CCSD(T) against ωB97M-V": {"on_each_member's_sign": {"agree": 4, "disagree": 0}, "on_each_pair's_order": {"agree": 6, "disagree": 0}, "mean_difference": 0.85, "mean_absolute_difference_as_percent_of_the_mean_size": 2.1, "mean_absolute_difference_in_changes_between_members_as_percent_of_their_mean_size": 8.4}}}, {"quantity": "the length of the bond that breaks, in Å", "methods_and_checks": ["Relaxed in PBE0-D3(BJ), in the DFT code. On 33 measured gas-phase bond lengths, PBE0-D3(BJ) is off by a mean of 0.009 Å (0.5%), and passes the marks that were set beforehand."], "members": [{"member": "B(NMe2)2(OiPr)", "PBE0-D3(BJ)": 1.433}, {"member": "Al(NMe2)2(OiPr)", "PBE0-D3(BJ)": 1.775}, {"member": "Ga(NMe2)2(OiPr)", "PBE0-D3(BJ)": 1.81}, {"member": "In(NMe2)2(OiPr)", "PBE0-D3(BJ)": 2.014}]}]}